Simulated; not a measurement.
{"formula": "Ca2CoSi2O7", "space_group": "P-42_1m", "property": "band gap", "method": {"name": "HSE06, without phonons or spin–orbit coupling", "program": "dft", "known_error": "In our tests on 44 magnetic insulators of 3d metals, HSE06 missed the measured gap, mostly an edge of absorption, by 0.7 eV on average, and was usually too wide."}, "notes": ["Excitations within a partly filled d shell can absorb light far below this gap.", "The remaining notes are on the crystal's structure and ground state.", "r²SCAN+U can choose the wrong magnetic order, or give one to a crystal that really has none."], "values": {"band_gap_eV": 4.47, "gap_type": "indirect", "valence_top_at": "M", "conduction_bottom_at": "Γ", "least_direct_gap_eV": 4.54, "least_direct_gap_at": "Γ", "sizes_of_the_largest_moments_within_atomic_spheres_μB": {"Co": 2.51}}, "measured": ["Measured: ordered moment 3.1 μB (melilite (averaged tetragonal structure), single crystal, for Co, 2 K, single-crystal neutron diffraction).", "Measured: ordered moment 3.1 μB (for Co, give or take 0.2, at 2 K, by neutron diffraction, on a single crystal)."], "structure": {"cell": {"a": 7.832, "c": 5.003}, "sites": [["Ca", "4e", 0.1692, 0.6692, 0.4992], ["Co", "2a", 0, 0, 0], ["Si", "4e", 0.3592, 0.8592, 0.0699], ["O", "2c", 0, 0.5, 0.8147], ["O", "4e", 0.3571, 0.8571, 0.7506], ["O", "8f", 0.0817, 0.1863, 0.7755]], "relaxed_in": "r²SCAN+U (U = 2.3 eV on Co)", "starting_structure": "a calculated one from the Materials Project"}, "ground_state": {"method": "r²SCAN+U", "program": "dft", "energy_above_hull_meV_per_atom": 15, "band_gap_eV": 3.67, "magnetic_order": "antiferromagnetic"}, "run_times": {"this_property": ["HSE06 single point (24 atoms, 16 k-points, spin-polarised): 61 s on 16 vCPUs (AMD EPYC)."]}}